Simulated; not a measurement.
{"layers_of": "cod", "formula": "C8H12", "series": "Only the coverage changes.", "abbreviations": {"cod": "1,5-cyclooctadiene, C8H12"}, "face": "Pt(111)", "about": "Part of a network of reactions for the thermal atomic layer deposition of Pt on itself. The slab was cut from the crystal at rev-vdW-DF2's lattice (a = 3.954 Å), and is 6.8 Å thick, with its lowest 50% of atoms held. In rev-vdW-DF2's tests of this slab with Cl, CO and an adatom, a finer k-mesh than the energies' moved an energy of adsorption by up to 0.02 eV (1.5%), a wider cell (where the site was the same) by 0.03 eV (1.7%), and more held layers by 0.04 eV (2.7%), where the percentages are of those energies' mean size.", "method": "Plane-wave PAW DFT in our DFT code. rev-vdW-DF2 made the structures and vibrations, from starts that learned potentials proposed, and r²SCAN+rVV10, optB88-vdW and RPBE are single points on those structures. optB88-vdW is close kin to rev-vdW-DF2, so their agreement shows little. RPBE has no dispersion, so it binds large fragments too weakly, to the slab and to each other. A star marks what is adsorbed. Energies are electronic, with no zero-point energy unless they say so. PET-MAD ran with D3 dispersion. The slab is Pt76, with its lowest 38 atoms held, in a cell of 1.29 nm² by 27.5 Å, with a dipole correction. Its k-mesh is 2×2 shifted for structures and 3×3 shifted for energies, which are extrapolated from a Gaussian smearing of 0.2 eV. Each energy had a search for lower electronic states. rev-vdW-DF2's also tested for a magnet, and the other methods have spin only where it found one. Each layer is the lowest that was found with every copy whole and touching the slab, and with no atom of the slab over about 1.8 Å from its site. It has to repeat with the cell, so an order that doesn't fit is missed. Copies may not come within bonding distance, of about 1.25 single bonds, except by metal, Si or B atoms, or as bare P. Nothing here tests a layer against breaking up, or against a compound of the film. The cell holds only a few copies, and some counts can't pack evenly in it. So where the binding jumps, and by how much, depends on the cell as well as on the ligand. ", "known_errors": ["Against 9 binding energies of H, O and small molecules on Ru, Rh and Ir, derived from measurements, the mean absolute error was 0.33 eV (29% of the mean size) in rev-vdW-DF2, 0.49 (43%) in r²SCAN+rVV10, 0.33 (29%) in optB88-vdW and 0.29 (25%) in RPBE. In rev-vdW-DF2, all of them were too strong. RPBE's error is mostly that of NH₃ and two alkanes, which it binds too weakly or not at all. In rev-vdW-DF2, 7 differences between them of over 0.2 eV (0.61 on average) were 25% off, and 100% had the right sign. So rev-vdW-DF2 missed our pass mark (0.2 eV and 25%, with differences under 50% off and 85% right in sign). Trends between faces are barely tested. No measured case had a halogen, a precursor or a large ligand, or was on Mo or a compound.", "Against the 7 densest layers seen in vacuum on Ru and Rh, the mean absolute error was 0.10 of a layer (17% of the mean size) in rev-vdW-DF2, 0.14 (23%) in r²SCAN+rVV10, 0.10 (17%) in optB88-vdW and 0.08 (14%) in RPBE. Ours end where one more molecule binds by under 30 kT, partly at assumed temperatures, and Cl's and Br's were 56% and 31% too dense in rev-vdW-DF2, though slow sticking may limit the measured ones. Against 2 measured falls of binding with coverage on Ru, the mean absolute error was 0.18 eV (41% of the mean size) in rev-vdW-DF2, 0.15 (34%) in r²SCAN+rVV10, 0.18 (40%) in optB88-vdW and 0.07 (16%) in RPBE. So rev-vdW-DF2 met our pass mark (20% in the layers, and 0.2 eV and 50% in the falls). No measured case was of a large ligand, or on Mo or a compound.", "For 42 random fragments and faces, a search twice as long from another seed differed by 0.010 eV a copy on average over 216 counts (4% of their mean change with coverage), and 0.24 at worst, where no atom of the slab had moved by over 0.8 Å. Where one had, it was 0.037 eV a copy on average over 69 counts (11% of their mean change with coverage), and 0.23 at worst.", "In 54 random cases with no spin in the narrower cells, VASP's r²SCAN+rVV10 gave the changes in a copy's mean energy with coverage within 0.011 eV of this program's on average (2.4% of their mean size), and 0.05 eV at worst."], "search": "At each count the learned potential PET-MAD began 48 to 96 relaxations, of ordered and random arrangements and of changes to the lowest. Another learned potential also ranked the lowest, with short anneals. DFT relaxed up to 4 of each count, and a lower one may exist.", "reaction": "cod(g) → cod*", "how_to_read": "A further copy's energy is the mean for those added since the row before. Structures have z from the clean slab's highest atom, and leave out H. Distances between copies leave out H.", "clean_face_in_rev-vdW-DF2": {"sides_Å": [[12.19, 0.0], [-6.09, 10.55]], "repeats_of_its_smallest_cell": 19, "work_function_eV": 5.95, "highest_atoms_Å": "Pt -1.60 6.85 -2.30; Pt -1.92 9.63 -2.30; Pt 1.61 0.18 -2.30; Pt 1.29 2.96 -2.30; Pt 0.96 5.74 -2.30; Pt 0.64 8.51 -2.30; Pt 3.85 1.85 -2.30; Pt 3.53 4.63 -2.30; Pt 3.21 7.40 -2.30; Pt 2.89 10.18 -2.30; Pt 6.42 0.74 -2.30; Pt 6.10 3.52 -2.30; Pt 5.78 6.29 -2.30; Pt 5.45 9.07 -2.30; Pt 8.66 2.40 -2.30; Pt 8.34 5.18 -2.30; Pt -4.17 7.96 -2.30; Pt 11.23 1.29 -2.30; Pt -1.28 4.07 -2.30; Pt -3.20 6.67 0.00; Pt -3.52 9.45 0.00; Pt 0.01 0.00 0.00; Pt -0.31 2.78 0.00; Pt -0.63 5.56 0.00; Pt -0.96 8.34 0.00; Pt 2.25 1.67 0.00; Pt 1.93 4.45 0.00; Pt 1.61 7.23 0.00; Pt 1.29 10.01 0.00; Pt 4.82 0.56 0.00; Pt 4.50 3.34 0.00; Pt 4.18 6.12 0.00; Pt 3.86 8.89 0.00; Pt 7.06 2.23 0.00; Pt 6.74 5.01 0.00; Pt 6.42 7.78 0.00; Pt 9.63 1.12 0.00; Pt 9.31 3.89 0.00"}, "layers": [{"copies": 1, "per_nm²": 0.8, "each_further_copy_eV": {"rev-vdW-DF2": -2.26, "r²SCAN+rVV10": -2.79, "optB88-vdW": -2.18, "RPBE": -0.2, "range": "2.59 eV, 139% of their mean size (0.61 eV without RPBE)", "signs": "agree"}, "in_rev-vdW-DF2": {"copies_by_their_bonds": {"C to 1 Pt (×4)": 1}, "bonds_to_the_slab_Å": {"C–Pt": "2.12 to 2.13"}, "mean_bader_charge_e": 0.17, "work_function_eV": 4.77, "largest_move_of_a_slab_atom_Å": 0.19, "structure_Å": "C 6.66 2.88 2.16; C 5.17 3.11 2.20; C 4.26 2.24 3.04; C 4.56 0.74 3.24; C 5.23 -0.11 2.16; C 6.71 -0.34 2.19; C 7.63 0.53 3.03; C 7.33 2.03 3.24"}}, {"copies": 2, "per_nm²": 1.6, "each_further_copy_eV": {"rev-vdW-DF2": -1.8, "r²SCAN+rVV10": -2.31, "optB88-vdW": -1.78, "RPBE": 0.58, "range": "2.89 eV, 179% of their mean size (0.53 eV without RPBE)", "signs": "differ, but only by RPBE's"}, "mean_of_all_copies_eV": {"rev-vdW-DF2": -2.03, "r²SCAN+rVV10": -2.55, "optB88-vdW": -1.98, "RPBE": 0.19}, "in_rev-vdW-DF2": {"copies_by_their_bonds": {"C to 1 Pt (×4)": 2}, "bonds_to_the_slab_Å": {"C–Pt": "2.10 to 2.15"}, "to_the_nearest_other_copy_Å": "3.53", "mean_bader_charge_e": 0.04, "work_function_eV": 4.17, "largest_move_of_a_slab_atom_Å": 0.3, "structure_Å": "C 3.74 5.41 2.12; C 4.30 4.01 2.19; C 5.50 3.69 3.07; C 6.53 4.79 3.35; C 7.03 5.72 2.23; C 6.49 7.12 2.21; C 5.23 7.46 3.00; C 4.06 6.46 3.17; C 12.32 0.91 2.26; C 12.48 2.39 2.05; C 11.88 3.44 2.97; C 10.36 3.54 3.21; C 9.36 3.00 2.22; C 9.19 1.52 2.11; C 9.82 0.52 3.06; C 11.33 0.49 3.33"}}, {"copies": 3, "per_nm²": 2.3, "each_further_copy_eV": {"rev-vdW-DF2": -1.72, "r²SCAN+rVV10": -2.05, "optB88-vdW": -1.84, "RPBE": 0.09, "range": "2.14 eV, 150% of their mean size (0.33 eV without RPBE)", "signs": "differ, but only by RPBE's"}, "mean_of_all_copies_eV": {"rev-vdW-DF2": -1.93, "r²SCAN+rVV10": -2.39, "optB88-vdW": -1.93, "RPBE": 0.16}, "in_rev-vdW-DF2": {"copies_by_their_bonds": {"C to 1 Pt (×4)": 2, "C to 1 Pt (×2)": 1}, "bonds_to_the_slab_Å": {"C–Pt": "2.10 to 2.16"}, "to_the_nearest_other_copy_Å": "3.53 to 3.81", "mean_bader_charge_e": -0.01, "work_function_eV": 4.08, "largest_move_of_a_slab_atom_Å": 0.31, "structure_Å": "C 3.74 5.45 2.11; C 4.29 4.05 2.19; C 5.49 3.72 3.08; C 6.53 4.82 3.36; C 7.03 5.72 2.23; C 6.51 7.13 2.21; C 5.26 7.49 3.00; C 4.07 6.51 3.17; C 12.27 0.92 2.26; C 12.46 2.39 2.05; C 11.86 3.45 2.97; C 10.35 3.57 3.21; C 9.34 3.03 2.21; C 9.16 1.54 2.10; C 9.77 0.54 3.06; C 11.28 0.51 3.34; C -1.17 8.46 5.05; C -2.17 9.36 5.07; C -2.10 10.76 4.53; C -2.31 10.88 3.00; C -1.12 10.38 2.18; C -0.98 8.88 2.15; C 0.20 8.30 2.92; C 0.17 8.71 4.42"}}, {"copies": 4, "per_nm²": 3.1, "each_further_copy_eV": {"rev-vdW-DF2": -1.42, "r²SCAN+rVV10": -1.45, "optB88-vdW": -1.82, "RPBE": -0.26, "range": "1.56 eV, 126% of their mean size (0.40 eV without RPBE)", "signs": "agree"}, "mean_of_all_copies_eV": {"rev-vdW-DF2": -1.8, "r²SCAN+rVV10": -2.15, "optB88-vdW": -1.91, "RPBE": 0.05}, "in_rev-vdW-DF2": {"copies_by_their_bonds": {"C to 1 Pt (×2)": 4}, "bonds_to_the_slab_Å": {"C–Pt": "2.10 to 2.13"}, "to_the_nearest_other_copy_Å": "3.66 to 3.69", "mean_bader_charge_e": 0.01, "work_function_eV": 4.49, "largest_move_of_a_slab_atom_Å": 0.25, "structure_Å": "C 2.42 0.96 5.18; C 3.58 0.29 5.11; C 3.81 -1.02 4.42; C 3.98 -0.94 2.88; C 2.68 -0.57 2.17; C 2.29 0.88 2.24; C 1.01 1.08 3.05; C 1.15 0.53 4.50; C 7.52 0.04 5.11; C 8.11 1.24 5.13; C 9.46 1.54 4.55; C 9.49 1.79 3.02; C 9.25 0.55 2.17; C 7.88 -0.06 2.17; C 7.71 -1.34 2.98; C 8.12 -1.16 4.46; C 0.13 5.88 5.19; C 1.47 5.81 5.20; C 2.30 4.76 4.52; C 2.51 5.00 3.01; C 1.28 4.66 2.17; C 0.11 5.60 2.17; C -1.10 5.24 3.03; C -0.75 4.88 4.50; C 6.67 7.31 5.18; C 7.47 6.24 5.18; C 7.14 4.91 4.55; C 7.37 4.80 3.02; C 6.39 5.61 2.17; C 6.52 7.10 2.20; C 5.45 7.85 3.00; C 5.34 7.36 4.47"}}, {"copies": 5, "per_nm²": 3.9, "each_further_copy_eV": {"rev-vdW-DF2": 1.3, "r²SCAN+rVV10": 0.8, "optB88-vdW": 1.21, "RPBE": 5.15, "range": "4.35 eV, 206% of their mean size (0.50 eV without RPBE)", "signs": "agree"}, "mean_of_all_copies_eV": {"rev-vdW-DF2": -1.18, "r²SCAN+rVV10": -1.56, "optB88-vdW": -1.28, "RPBE": 1.07}, "in_rev-vdW-DF2": {"copies_by_their_bonds": {"C to 1 Pt (×2)": 5}, "bonds_to_the_slab_Å": {"C–Pt": "2.10 to 2.30"}, "to_the_nearest_other_copy_Å": "3.10 to 3.25", "mean_bader_charge_e": -0.01, "work_function_eV": 4.2, "largest_move_of_a_slab_atom_Å": 0.28, "structure_Å": "C 9.92 0.20 5.36; C 8.59 0.38 5.27; C 7.86 1.36 4.39; C 7.84 1.06 2.88; C 9.22 1.28 2.34; C 10.12 0.20 2.34; C 11.36 0.32 3.18; C 11.00 0.91 4.58; C 3.86 6.89 5.28; C 2.55 6.64 5.44; C 1.45 7.27 4.63; C 1.30 6.76 3.18; C 2.31 7.32 2.19; C 3.66 6.64 2.20; C 4.77 7.42 2.88; C 4.40 7.88 4.30; C -1.78 8.78 5.31; C -3.10 8.54 5.33; C -4.11 9.22 4.46; C -4.14 8.74 2.98; C -3.01 9.31 2.14; C -1.69 8.62 2.23; C -0.68 9.43 3.02; C -1.14 9.82 4.46; C 2.89 2.16 5.17; C 1.61 2.54 5.28; C 0.94 3.68 4.55; C 0.67 3.61 3.02; C 1.94 3.57 2.20; C 2.54 2.21 2.17; C 3.93 2.23 2.79; C 3.91 2.76 4.25; C 9.03 4.62 5.31; C 7.71 4.42 5.46; C 6.63 5.08 4.64; C 6.39 4.57 3.19; C 7.39 5.10 2.17; C 8.66 4.32 2.16; C 9.87 4.84 2.91; C 9.62 5.51 4.27"}}, {"copies": 6, "per_nm²": 4.7, "each_further_copy_eV": {"rev-vdW-DF2": 8.21, "r²SCAN+rVV10": 7.84, "optB88-vdW": 8.27, "RPBE": 12.23, "range": "4.39 eV, 48% of their mean size (0.43 eV without RPBE)", "signs": "agree"}, "mean_of_all_copies_eV": {"rev-vdW-DF2": 0.38, "r²SCAN+rVV10": 0.0, "optB88-vdW": 0.31, "RPBE": 2.93}, "in_rev-vdW-DF2": {"copies_by_their_bonds": {"C to 1 Pt (×2)": 5, "C to 1 Pt (×2); H to 1 Pt": 1}, "bonds_to_the_slab_Å": {"C–Pt": "2.07 to 2.23", "H–Pt": "1.98"}, "to_the_nearest_other_copy_Å": "2.80 to 3.02", "mean_bader_charge_e": -0.03, "work_function_eV": 4.08, "largest_move_of_a_slab_atom_Å": 0.54, "structure_Å": "C 5.47 2.16 5.38; C 6.18 1.03 5.31; C 5.89 0.00 4.26; C 6.13 0.32 2.76; C 5.01 1.02 2.00; C 5.09 2.49 2.07; C 4.28 3.10 3.18; C 4.27 2.33 4.52; C 3.60 12.58 5.18; C 4.15 11.45 5.63; C 3.67 10.14 5.09; C 4.03 9.67 3.64; C 3.33 10.15 2.38; C 3.70 11.54 2.04; C 2.94 12.69 2.65; C 2.56 12.53 4.13; C -1.84 8.01 5.21; C -1.42 6.76 5.39; C -1.43 5.63 4.41; C -2.00 5.72 2.98; C -1.00 6.36 2.06; C -1.07 7.82 1.96; C -2.17 8.62 2.60; C -2.66 8.44 4.05; C 6.61 5.50 5.71; C 6.06 6.71 5.77; C 6.48 7.85 4.89; C 6.39 7.90 3.31; C 7.01 6.97 2.28; C 6.63 5.53 2.29; C 7.31 4.63 3.32; C 7.69 5.19 4.72; C 1.99 6.65 2.54; C 3.46 6.59 2.57; C 4.01 6.16 3.94; C 3.35 5.13 4.86; C 2.50 5.52 6.03; C 1.74 6.60 6.11; C 1.79 7.71 5.11; C 1.37 7.58 3.61; C 1.50 1.12 5.51; C 1.22 2.40 5.67; C 0.48 3.31 4.75; C -0.21 2.92 3.42; C 0.61 2.71 2.15; C 1.16 1.35 1.89; C 1.92 0.67 3.00; C 1.11 0.37 4.28"}}], "denser_layers": "The search stopped once further copies bound over 3.5 eV more weakly than a lone one on PET-MAD. Beyond 4 in the cell further copies are unbound against cod(g) in every method, so those rows are forced packings. A real layer may saturate well before that.", "whether_the_methods_agree_on_further_copies": {"margin_eV": 0.05, "on_each_member's_sign": {"agree": 4, "disagree": 2}, "on_each_pair's_order": {"agree": 11, "disagree": 4}}, "run_times": ["a search for a fragment's layers with the learned potential PET-MAD (216 atoms): 3,673 s on 16 vCPUs (AMD EPYC).", "anneals by molecular dynamics, and relaxations with a learned potential, and not DFT, 6 runs (96 to 196 atoms): 87 to 150 s each on one shared H100.", "relaxations with a learned potential, and not DFT, 6 runs (96 to 196 atoms): 1 to 2 s each on one shared H100.", "rev-vdW-DF2 relaxation of a slab in our DFT code, 20 runs (76 to 196 atoms): 85 to 1,124 s each on 16 vCPUs (AMD EPYC, Intel Xeon).", "rev-vdW-DF2 single point on a slab in our DFT code, with a search for lower electronic states, 8 runs (76 to 196 atoms): 122 to 2,081 s each on 16 vCPUs (AMD EPYC, Intel Xeon).", "r²SCAN+rVV10 single point on a slab in our DFT code, with a search for lower electronic states, 7 runs (76 to 196 atoms): 342 to 515 s each on 16 vCPUs (AMD EPYC, Intel Xeon).", "optB88-vdW single point on a slab in our DFT code, with a search for lower electronic states, 7 runs (76 to 196 atoms): 98 to 331 s each on 16 vCPUs (AMD EPYC, Intel Xeon).", "RPBE single point on a slab in our DFT code, with a search for lower electronic states, 7 runs (76 to 196 atoms): 97 to 178 s each on 16 vCPUs (AMD EPYC, Intel Xeon)."]}